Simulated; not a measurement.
{"formula": "Cs2Pb(NO3)2Cl2", "space_group": "I4_1/amd", "property": "lattice thermal conductivity", "of": {"temperature_K": 600}, "method": {"name": "the phonons' Boltzmann equation with three-phonon, four-phonon and isotope scattering, and wave-like tunnelling between branches, on forces from r²SCAN", "program": "The DFT code, phono3py 4.13 and FourPhonon 1.3, with our own scripts for the force constants", "known_error": "In our tests near 300 K, some in PBEsol, crystals that were too anharmonic for this method or had imaginary modes came out at 0.3 to 4 times the measured value."}, "notes": ["Wavevectors q are in the reciprocal axes of the conventional cell.", "The vibrations are calculated without spin–orbit coupling, which can shift them with such heavy atoms.", "The remaining notes are on the crystal's structure and ground state.", "The gap in r²SCAN is typically 20 to 30% too narrow, by our tests.", "With spin–orbit coupling a gap in r²SCAN is usually too narrow, so it needn't be nearer the real one than the gap without."], "caution": "Some of these results are doubtful; see the notes after them.", "values": {"conductivity_W_per_m_K": null}, "structure": {"origin_choice": 2, "cell": {"a": 5.714, "c": 32.814}, "sites": [["Cs", "8e", 0, 0.25, 0.3019], ["Pb", "4a", 0, 0.75, 0.125], ["N", "8e", 0, 0.25, 0.7778], ["Cl", "8e", 0, 0.25, 0.1153], ["O", "8e", 0, 0.25, 0.0099], ["O", "16h", 0, 0.0598, 0.7974]], "relaxed_in": "r²SCAN", "starting_structure": "a measured one from the Crystallography Open Database"}, "ground_state": {"method": "r²SCAN", "program": "dft", "energy_above_hull_meV_per_atom": 0, "magnetic_order": "none"}, "notes_on_the_results": {"notes": ["The conductivity isn't settled, since at 600 K the calculated widths of its phonons are on average 58.4% of their frequencies, counting none as over 100%, and we trust this perturbation theory only up to 8%. Without four-phonon scattering, whose calculated rates are unsure once they are so high, the mean width would be 12.7%. The fitted force constants give no imaginary phonon.", "The solution itself came to 0.83 W/(m K), as a mean over directions. That and the figures below may be far off, and count as no values. In our tests, crystals that were too anharmonic mostly came out at 0.4 to 0.9 times their measured conductivities, but CuI at 4 times. The force constants were fitted to the forces in 54 randomly displaced supercells, with Born charges found by perturbation theory with r²SCAN.", "By direction, the solution came to 0.66 W/(m K) in the plane of a and b, and 1.16 along c.", "The heat capacity is 1.77 MJ/(m³ K). In displacements as large as classical thermal motion's, the cubic forces are 20% of the harmonic ones. The strongest bonds set that figure, which says little of a loosely held atom. Over all the modes, most of which carry little heat, the phonons' widths are on average 58.4% of their frequencies, and would be 12.7% without four-phonon scattering. Four-phonon collisions make 51% of the scattering of those that carry the heat.", "Half of the heat is carried by phonons below 48 cm⁻¹, and nine tenths below 186, in a spectrum that reaches 1492 and whose widest gap runs from 236 to 721. Half is carried by free paths of over 0.38 nm, in modes that hold 3.0% of the heat capacity. Half is carried by phonons that are faster than 1.4 km/s, and half by those that live longer than 0.34 ps. These medians follow whichever modes still carry the heat, so more scattering can raise them.", "By frequency, in steps of 25 cm⁻¹ from zero, the shares of the heat are 29, 22, 21, 3, 1, 0, 10, 6 and 6%, with 1% above 225. By branch, counted from the lowest at each wavevector, the first 6 carry 11, 14, 6, 2, 2 and 6%, and the other 72 together 59%.", "These are the 8 modes with the largest shares of the heat on this mesh of 294 wavevectors, each with its number of equivalent wavevectors, its frequency, speed and lifetime, and their joint share: branch 6 at q = (1/7, 0, 1/3), ×8, 29 cm⁻¹, 2.1 km/s, 1.6 ps, 4.8%; branch 3 at q = (0, 0, 1/3), ×2, 9 cm⁻¹, 2.8 km/s, 10 ps, 4.2%; branch 2 at q = (1/7, 0, 1/3), ×8, 13 cm⁻¹, 1.5 km/s, 2.0 ps, 3.1%; branch 2 at q = (1/7, 0, 0), ×4, 11 cm⁻¹, 1.3 km/s, 4.3 ps, 3.1%; branch 1 at q = (1/7, 0, 1/3), ×8, 12 cm⁻¹, 1.3 km/s, 1.9 ps, 2.2%; branch 1 at q = (1/7, 0, 0), ×4, 11 cm⁻¹, 1.3 km/s, 2.9 ps, 2.0%; branch 1 at q = (0, 0, 1/3), ×2, 5 cm⁻¹, 1.4 km/s, 14 ps, 1.5%; branch 2 at q = (0, 0, 1/3), ×2, 5 cm⁻¹, 1.4 km/s, 14 ps, 1.5%. The modes nearest Γ also stand for the longer waves that the mesh misses, so their shares, and those of the lowest frequencies, depend on the mesh. The four-phonon rates are sampled at random, so the lifetime and share of a mode that is scattered mostly that way can be far off.", "It would be 13% higher without four-phonon scattering, the same with one isotope of each element, and the same by relaxation times. Tunnelling between modes gives 93% of it, or 0.77 W/(m K), which is left out of the shares of the heat above. In grains of 100 nm, whose walls scatter every phonon, it is 0.83 W/(m K), or 100% as much. That includes 0.77 W/(m K) of tunnelling, which was calculated again with the walls' scattering added to the modes' widths. Of the heat in those grains, tunnelling aside, half is carried below 49 cm⁻¹ and nine tenths below 186, and the lowest three branches carry 29%. With tunnelling, the conductivity within such a grain is 0.66 W/(m K) along a, 0.66 along b and 1.16 along c. Tunnelling isn't calculated again for the mean values without four-phonon scattering and with one isotope of each element, but is held at 0.77 W/(m K).", "By the fitted force constants, the lowest optical mode at Γ is 24 cm⁻¹, moving the atoms mostly perpendicular to c, with 47% of its kinetic energy on Pb, 28% on Cs and 17% on Cl; and the lowest mode of the waves that double the cell, at the zone-boundary point q = (0, 0, 1), is 12 cm⁻¹, moving the atoms mostly perpendicular to c, with 36% of its kinetic energy on Cs, 35% on Pb, 14% on Cl and 12% on O. Under 40 cm⁻¹ the fit can be off by tens of cm⁻¹, and can hide a weak instability. A mode can be low because its atoms are heavy, so these shares needn't show which atom is held most loosely.", "At 600 K its phonons are strongly damped. Heat then also shifts their frequencies, which is left out, and can change the value by a third or more. The widths and the four-phonon share may be too high, and the conductivity too low, since the crystal has stiff bonds, with phonons up to 1492 cm⁻¹, and where such bonds swing, as in a molecular ion, this method can overstate four-phonon scattering.", "A separate calculation of its harmonic spectrum, by frozen waves, found no imaginary mode at its own wavevectors."]}, "run_times": {"this_property": ["Drawing of randomly displaced supercells: 3 s on 4 vCPUs (AMD EPYC).", "r²SCAN single point, 58 runs: from 8 s (78 atoms, 2 k-points) to 36 s (130 atoms, 2 k-points) on 16 vCPUs, summing to 16 min.", "r²SCAN DFPT permittivity and Born charges with their ground state (26 atoms, 25 k-points, 6×6×6 k-mesh for the density and further k-points of its own for the field's response): 60 s on 16 vCPUs (AMD EPYC).", "phono3py and FourPhonon, phonon Boltzmann transport with three-phonon scattering and randomly sampled four-phonon processes, after a fit of force constants to given forces (26 atoms, 294 three-phonon q-points): 4.5 min on 16 vCPUs (AMD EPYC).", "Together these used 5.7 vCPU-hours."]}}